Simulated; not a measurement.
{"formula": "C18H18O2S2", "space_group": "P2_1/c", "property": "effective masses", "method": {"name": "r²SCAN+rVV10 without spin–orbit coupling or phonons, as the bare bands' conductivity masses, averaged over each edge's carriers at 300 K", "program": "The DFT code and BoltzTraP2 26.3.1"}, "notes": ["A carrier's mass is the harmonic mean over directions.", "The distance to the next band is the least at one k-point, among the states within 0.1 eV of the edge.", "Values are capped at 50 mₑ. A heavier mass is only rough, and the interpolation's noise can make it far too light.", "Coordinates of k are in the reciprocal axes of the conventional cell.", "The remaining notes are on the crystal's structure and ground state.", "In a crystal of molecules, the gap in r²SCAN+rVV10 was typically 35 to 45% narrower than by G₀W₀ in our tests."], "structure": {"cell": {"a": 13.012, "b": 4.807, "c": 12.99, "beta": 107.2}, "sites": [["C", "4e", 0.0195, 0.0885, 0.4607], ["C", "4e", 0.0912, 0.5793, 0.9101], ["C", "4e", 0.2457, 0.2043, 0.8972], ["C", "4e", 0.2736, 0.5067, 0.2296], ["C", "4e", 0.3004, 0.011, 0.8417], ["C", "4e", 0.323, 0.7037, 0.1823], ["C", "4e", 0.3803, 0.6629, 0.4055], ["C", "4e", 0.3997, 0.6176, 0.7459], ["C", "4e", 0.4297, 0.6413, 0.8577], ["H", "4e", 0.0495, 0.6696, 0.1028], ["H", "4e", 0.0487, 0.7603, 0.8671], ["H", "4e", 0.0645, 0.2685, 0.5028], ["H", "4e", 0.1637, 0.6507, 0.9708], ["H", "4e", 0.2157, 0.1349, 0.6786], ["H", "4e", 0.302, 0.7172, 0.0954], ["H", "4e", 0.4021, 0.6408, 0.4923], ["H", "4e", 0.4368, 0.4621, 0.7081], ["H", "4e", 0.4919, 0.507, 0.9069], ["O", "4e", 0.2725, 0.2339, 0.9946], ["S", "4e", 0.1336, 0.1139, 0.3106]], "relaxed_in": "r²SCAN+rVV10", "starting_structure": "a measured one from the Crystallography Open Database"}, "values": {"electron_mass_mₑ": 5.4, "electron_masses_by_direction_mₑ": {"along b": 2.3, "along [10−1]": 14, "along [101]": 27}, "electron_density_of_states_mass_mₑ": 5.6, "effective_density_of_conduction_states_at_300_K_per_cm3": 3.3e+20, "conduction_bottom_at": "zone-boundary point k = (0.5, 0, 0)", "distance_to_the_next_conduction_band_eV": 0.0, "hole_mass_mₑ": 3.1, "hole_masses_by_direction_mₑ": {"along b": 1.1, "at 3° from a": "over 50", "at 3° from the normal to the ab plane": "over 50"}, "hole_density_of_states_mass_mₑ": 6.8, "effective_density_of_valence_states_at_300_K_per_cm3": 4.4e+20, "valence_top_at": "zone-boundary point k = (0.5, 0.5, −0.5)", "distance_to_the_next_valence_band_eV": 0.0}, "ground_state": {"method": "r²SCAN+rVV10", "program": "dft", "energy_above_hull_meV_per_atom": 146, "magnetic_order": "none"}, "notes_on_the_results": {"notes": ["Holes, whose edge lies at the zone-boundary point k = (0.5, 0.5, −0.5): 1.05 mₑ along b, 74 at 3° from a and 510 at 3° from the normal to the ab plane, with a harmonic mean of 3.11. Their density-of-states mass, with all bands and valleys, is 6.76 mₑ. Two bands meet at the edge, to within 5 meV.", "The remaining notes are on the crystal's structure and ground state.", "Its volume ends 5% smaller than in the measured structure from which it began. The calculation leaves out thermal and zero-point expansion."], "on_the_method": {"known_error": "We have no test on crystals of molecules or on bands as narrow as its electrons' and holes', whose masses depend strongly on the functional, and whose real carriers often hop as small polarons."}}, "run_times": {"this_property": ["r²SCAN+rVV10 single point with band energies, 6 runs (80 atoms, 16 k-points): from 15 s (bands at 1 k-point) to 2.6 min (bands at 320 k-points) on 16 vCPUs, summing to 7.5 min.", "BoltzTraP2, band interpolation and Boltzmann transport (80 atoms, 8 bands, 377 irreducible k-points): 5 s on 4 vCPUs (AMD EPYC).", "Together these used 2.0 vCPU-hours."]}}